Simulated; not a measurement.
{"formula": "SrCuSeF", "space_group": "P4/nmm", "property": "point defect", "of": {"defect": "F on Se's site"}, "method": {"name": "HSE06 supercell at one k-point, with the atoms held where r²SCAN left them after a search in PBEsol, and corrected for its size", "program": "VASP 6.6.1, with our DFT code for the band gap and the permittivities, and pydefect 0.10.1 for the correction", "known_error": "This sort of defect wasn't checked systematically, but donors' levels deeper than 0.1 eV were 0.3 eV from measured ones on average, and anion vacancies' 0.5 eV."}, "notes": ["Charges from +1 to −1 were calculated, in a supercell of 64 atoms whose images lie 11.5 Å apart. There, at one mean-value k-point, away from Γ, VASP relaxed eleven defect structures with PBEsol, and then, with r²SCAN, the best at each charge that the defect held. A relaxation stops, often at its first step in the second functional, once it is predicted to gain under 4 meV more in the first or 8 meV in the second, and that gain is counted. One that runs out of steps may have up to 50 meV left. The size correction (after Kumagai and Oba) uses a static permittivity of 11.5 to 12.7 by axis.", "Only the nearest neighbours are listed, so longer bonds may be left out.", "The remaining notes are on the crystal's structure and ground state.", "r²SCAN puts Cu's and Ag's filled d levels too high, so such a compound's gap is typically 0.6 to 1.1 eV too narrow, and can close."], "caution": "Some of these results are doubtful; see the notes after them.", "structure": {"origin_choice": 2, "cell": {"a": 4.05, "c": 8.846}, "sites": [["Sr", "2c", 0.25, 0.25, 0.3392], ["Cu", "2a", 0.75, 0.25, 0], ["Se", "2c", 0.25, 0.25, 0.8318], ["F", "2b", 0.75, 0.25, 0.5]], "relaxed_in": "r²SCAN", "starting_structure": "a calculated one from the Materials Project"}, "values": {"host_band_gap_eV": 2.49, "stable_charges": [1, -1], "transition_levels": [{"charges": "+1/-1", "above_valence_band_eV": 1.14, "below_conduction_band_eV": 1.34}]}, "ground_state": {"method": "r²SCAN", "program": "our DFT code", "energy_above_hull_meV_per_atom": 0, "magnetic_order": "none"}, "notes_on_the_results": {"notes": ["VASP then ran HSE06 on three of the defect's structures and on the perfect cell, with the atoms held. Those are the states that were stable in r²SCAN or might become so, and the hybrid hasn't tested any other charge. The valence-band top is the perfect cell's highest level, moved by r²SCAN's step from its k-point to the true top, and the gap of 2.5 eV is HSE06's by our DFT code.", "As the Fermi level rises through the gap, the defect's charge goes from +1 to −1. (+1/−1) lies 1.14 eV above the valence-band top and 1.34 eV below the conduction-band bottom. It takes more than one electron at once (negative U), and there the charge 0 lies 0.33 eV higher.", "Counting from the valence-band top, the study from r²SCAN's energies, in the same gap, has (+1/−1) at 1.05 eV.", "At a charge of +1, it has 4 Sr at 2.56 to 3.12 Å and 4 F at 2.77 to 3.04 Å, where Se had 4 Cu at 2.51 Å and 4 Sr at 3.24 Å (of which 4 Cu are now 3.51 to 3.80 Å away), and lies 0.9 Å off the site. At a charge of −1, it has 4 F at 2.63 Å and 5 Sr at 2.71 to 2.79 Å, where Se had 4 Cu at 2.51 Å and 4 Sr at 3.24 Å (of which 4 Cu are now 3.34 to 3.58 Å away), and lies 1.5 Å off the site, and 2 Cu atoms have moved 0.8 Å off their sites.", "HSE06 often makes so wide a gap too narrow, by a few tenths of an eV or, in the widest, by over 2 eV, so levels may lie further from one edge or both than is given, and one just inside the true gap may be missed."]}, "run_times": {"this_property": ["Our DFT code, r²SCAN single point (8 atoms, 64 k-points): 6 s on 4 vCPUs (AMD EPYC).", "Our DFT code, HSE06 single point (8 atoms, 64 k-points): 15 s on 16 vCPUs (AMD EPYC).", "Our DFT code, r²SCAN single point with band energies (8 atoms, 128 k-points, bands at 4 k-points): 8 s on 4 vCPUs (AMD EPYC).", "Our DFT code, r²SCAN DFPT Γ-point phonons, permittivity and Born charges with their ground state (8 atoms, 100 k-points, further k-points of its own for the field's response): 36 s on 16 vCPUs (AMD EPYC).", "pydefect, finite-size charge corrections, 12 runs: 2 to 3 s each on 4 vCPUs, summing to 29 s.", "Its runs, timed or not, include those on the perfect crystal, and the semilocal search for the defect's structures."]}}